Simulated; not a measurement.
{"formula": "C12H38CuN16O12", "space_group": "P-1", "property": "effective masses", "method": {"name": "r²SCAN+rVV10 without spin–orbit coupling or phonons, as the bare bands' conductivity masses, averaged over each edge's carriers at 300 K", "program": "The DFT code and BoltzTraP2 26.3.1"}, "notes": ["A carrier's mass is the harmonic mean over directions.", "The distance to the next band is the least at one k-point, among the states within 0.1 eV of the edge.", "A density-of-states mass is that of one band with both spins which would hold as many carriers.", "The moments are held in their order, which a real crystal may have lost at 300 K. Another order, even of nearly the same energy, can halve or double a heavy mass.", "Values are capped at 50 mₑ. A heavier mass is only rough, and the interpolation's noise can make it far too light.", "Coordinates of k are in the reciprocal axes of the conventional cell.", "The remaining notes are on the crystal's structure and ground state.", "Without a U, the gap in r²SCAN+rVV10 of a compound with moments on an open d shell can be several times too narrow.", "r²SCAN+rVV10 can choose the wrong magnetic order, or give one to a crystal that really has none."], "caution": "Some of these results are doubtful; see the notes after them.", "structure": {"cell": {"a": 7.567, "b": 8.659, "c": 10.638, "alpha": 91.29, "beta": 104.34, "gamma": 105.17}, "sites": [["Cu", "1a", 0, 0, 0], ["C", "2i", 0.0717, 0.46, 0.5336], ["C", "2i", 0.1652, 0.4971, 0.2323], ["C", "2i", 0.2222, 0.843, 0.907], ["C", "2i", 0.2572, 0.3826, 0.9406], ["C", "2i", 0.2967, 0.8642, 0.0512], ["C", "2i", 0.4448, 0.046, 0.5257], ["O", "2i", 0.0077, 0.1147, 0.2653], ["O", "2i", 0.2334, 0.0698, 0.6315], ["O", "2i", 0.2578, 0.9486, 0.2434], ["O", "2i", 0.2667, 0.3775, 0.2588], ["O", "2i", 0.3132, 0.2741, 0.032], ["O", "2i", 0.3651, 0.4614, 0.6383], ["N", "2i", 0.0162, 0.3029, 0.5493], ["N", "2i", 0.0781, 0.9018, 0.8652], ["N", "2i", 0.1877, 0.9141, 0.1104], ["N", "2i", 0.2439, 0.5525, 0.5764], ["N", "2i", 0.2988, 0.768, 0.832], ["N", "2i", 0.3197, 0.9646, 0.5811], ["N", "2i", 0.4601, 0.8332, 0.1101], ["N", "2i", 0.4791, 0.2038, 0.5118], ["H", "2i", 0.0301, 0.4583, 0.2574], ["H", "2i", 0.1155, 0.7655, 0.4995], ["H", "2i", 0.1028, 0.3586, 0.9119], ["H", "2i", 0.1164, 0.2441, 0.5789], ["H", "2i", 0.1348, -0.0049, 0.6666], ["H", "2i", 0.1682, 1.0042, 0.2665], ["H", "2i", 0.1786, 0.2787, 0.2789], ["H", "2i", 0.1374, 0.5161, 0.1288], ["H", "2i", 0.2493, 0.6102, 0.2896], ["H", "2i", 0.2659, 0.7761, 0.7344], ["H", "2i", 0.3043, 0.3648, 0.8537], ["H", "2i", 0.2941, 0.3065, 0.1163], ["H", "2i", 0.3224, 0.5073, 0.9819], ["H", "2i", 0.4201, 0.7379, 0.8714], ["H", "2i", 0.4136, 0.2702, 0.5537], ["H", "2i", 0.4101, 0.7373, 0.5227], ["H", "2i", 0.4924, 0.5378, 0.6636], ["H", "2i", 0.452, 0.1855, 0.9432], ["H", "2i", 0.5186, 0.867, 0.2066]], "relaxed_in": "r²SCAN+rVV10", "starting_structure": "a measured one from the Crystallography Open Database"}, "values": {"electron_mass_mₑ": "over 50", "electron_masses_by_direction_mₑ": {"at 5° from [101]": "over 50", "at 15° from [10−1]": "over 50", "at 4° from the normal to the ac plane": "over 50"}, "electron_density_of_states_mass_mₑ": 13, "effective_density_of_conduction_states_at_300_K_per_cm3": 1.2e+21, "conduction_bottom_at": "Γ", "distance_to_the_next_conduction_band_of_its_spin_eV": 0.72, "distance_to_the_conduction_bottom_of_the_other_spin_eV": 0.68, "hole_mass_mₑ": "over 50", "hole_masses_by_direction_mₑ": {"at 3° from [101]": 42, "at 23° from a": "over 50", "at 7° from the normal to the ac plane": "over 50"}, "hole_density_of_states_mass_mₑ": 9.6, "effective_density_of_valence_states_at_300_K_per_cm3": 7.5e+20, "valence_top_at": "zone-boundary point k = (0.5, 0, 0)", "distance_to_the_next_valence_band_of_its_spin_eV": 0.36, "distance_to_the_valence_top_of_the_other_spin_eV": 0.34}, "ground_state": {"method": "r²SCAN+rVV10", "program": "dft", "energy_above_hull_meV_per_atom": 314, "magnetic_order": "ferromagnetic", "kind_of_order_is_decided_in_this_method": false}, "notes_on_the_results": {"notes": ["Electrons, whose edge lies at Γ: 160 mₑ at 5° from [101], 820 at 15° from [10−1] and 11000 at 4° from the normal to the ac plane, with a harmonic mean of 400. Their density-of-states mass, that of one band with both spins which would hold as many carriers as all their valleys do, is 13.2 mₑ. At the edge's own wavevector, the next band of its spin lies 0.72 eV higher. Among the states within 0.1 eV of the edge, that vertical distance is no smaller. The other spin's edge lies about 0.68 eV higher.", "Holes, whose edge lies at the zone-boundary point k = (0.5, 0, 0): 42.2 mₑ at 3° from [101], 210 at 23° from a and 1500 at 7° from the normal to the ac plane, with a harmonic mean of 100. Their density-of-states mass, that of one band with both spins which would hold as many carriers as all their valleys do, is 9.65 mₑ. At the edge's own wavevector, the next band of its spin lies 0.52 eV lower. Among the states within 0.1 eV of the edge, that vertical distance falls to about 0.36 eV. The other spin's edge lies about 0.34 eV lower.", "HSE06 puts the conduction bottom at zone-boundary point k = (0.5, 0, −0.5), so the electrons' masses may differ from these.", "HSE06 puts the valence top at zone-boundary point k = (0.5, 0, −0.5), so the holes' masses may differ from these.", "The gap of these bands, 1.50 eV, is well under HSE06's, 3.39, but HSE06 can overstate the gaps of such compounds, so either may be the nearer.", "The remaining notes are on the crystal's structure and ground state.", "The magnetic order is undecided, since the lowest states are too close to rank with confidence. The spins lie 7.6 Å or more apart and hardly couple, so they would be paramagnetic at all but the lowest temperatures."], "on_the_method": {"known_error": "We have no test on magnets or on crystals of molecules or on bands as narrow as its electrons' and holes', whose masses depend strongly on the functional, and whose real carriers often hop as small polarons."}}, "run_times": {"this_property": ["r²SCAN+rVV10 single point with band energies, 4 runs (79 atoms, 80 k-points, spin-polarised): from 60 s (bands at 46 k-points) to 7.5 min (bands at 320 k-points) on 16 vCPUs, summing to 15 min.", "BoltzTraP2, band interpolation and Boltzmann transport (79 atoms, 5 bands, 46 irreducible k-points): 3 s on 4 vCPUs (AMD EPYC).", "Together these used 3.9 vCPU-hours."]}}